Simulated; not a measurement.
{"formula": "Sm3Bi7", "space_group": "Immm", "property": "Bader charges", "method": {"name": "r²SCAN+rVV10, with Bader's analysis of the density", "program": "our DFT code", "known_error": "In our tests on ten compounds of lanthanides with 4f in the core, our DFT code's charge on the lanthanide was 0.03 to 0.08 e higher than VASP's, and no other element's differed by more."}, "notes": ["Sites are numbered by element in the order of the structure's list, and are given only where an element's atoms differ by 0.05 e or more.", "A Bader charge is not an oxidation state: in a salt it's usually smaller, and in an alloy it also counts how the atoms share the space.", "Our own script averages the atoms' charges, and gives any maximum of the density on a bond between two like atoms of a non-metal or metalloid to those atoms.", "Electrons between the atoms, as in an electride, count as an atom's unless the density has a maximum there.", "The values leave out spin–orbit coupling.", "The remaining notes are on the crystal's structure and ground state.", "Sm is calculated as trivalent, with its 4f electrons held in the core, so their moment and levels are left out. Its PAW file is pslibrary's, regenerated with an added f projector that was set by agreement with VASP.", "The ground state's values with spin–orbit coupling are our DFT code's without it, plus the changes that VASP finds in r²SCAN, since our DFT code can't add it with our PAW files that hold 4f electrons in the core."], "structure": {"cell": {"a": 4.288, "b": 15.217, "c": 19.013}, "sites": [["Sm", "4i", 0, 0, 0.1727], ["Sm", "8l", 0, 0.1375, 0.3676], ["Bi", "2a", 0, 0, 0], ["Bi", "2c", 0.5, 0.5, 0], ["Bi", "4g", 0, 0.3394, 0], ["Bi", "4j", 0.5, 0, 0.3], ["Bi", "8l", 0, 0.212, 0.1967], ["Bi", "8l", 0, 0.3594, 0.4131]], "relaxed_in": "r²SCAN+rVV10", "starting_structure": "a calculated one from the Open Quantum Materials Database"}, "values": {"mean_charges_e": {"Sm": 1.46, "Bi": -0.63}, "charges_of_unlike_sites_e": {"Bi1": -0.21, "Bi2": -0.54, "Bi3": -0.71, "Bi4": -1.39, "Bi5": -0.57, "Bi6": -0.38}, "mean_basin_volumes_Å3": {"Sm": 20.8, "Bi": 35.4}}, "ground_state": {"method": "r²SCAN+rVV10", "program": "our DFT code", "energy_above_hull_meV_per_atom": 24, "magnetic_order_without_4f_moments": "none"}, "run_times": {"this_property": ["Our DFT code, r²SCAN+rVV10 single point with Bader charges (20 atoms, 160 k-points): 40 s on 16 vCPUs (AMD EPYC)."]}}